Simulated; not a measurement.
{"formula": "W2AlSi", "space_group": "P4mm", "property": "relaxed structure and formation energy", "method": {"name": "r²SCAN", "program": "our DFT code", "known_error": "On alloys and other crystals with few anions or none in our tests, it missed measured formation enthalpies by 0.05 eV per atom and volumes by 1.5% on average. Its competing phases and elements may have used any of our builds. Put on one zero, their energies agreed within 0.13 meV per atom in nine of ten, but about one magnetic run in fifty ended in another state."}, "notes": ["A learned potential took the relaxation's first steps, and DFT finished it. No distortion of lower symmetry was looked for, except any that an order of spins or orbitals brings, so the crystal may be unstable against one.", "The values with spin–orbit coupling rest on a further run, with no atom moved. All the others leave it out. In our tests on six compounds, our DFT code and VASP differed by 0.01 eV per atom on average in the coupling's effect on the formation energy.", "The hull is built from a list of measured and predicted phases of these elements, in the same method. Most of those were relaxed by a learned potential and then loosely by DFT, which in a few left the potential's cell as it was.", "In our tests the cohesive energies of 22 transition metals missed by 0.4 eV per atom on average, and a compound carries its elements' errors in proportion.", "The states at the Fermi level are averaged over about 0.1 eV.", "A label such as W1 counts that element's sites, in the structure's order.", "The formation energy is relative to bcc W, fcc Al and diamond Si.", "Our list of phases has no other structure of this formula, so none was compared."], "structure": {"cell": {"a": 3.201, "c": 5.682}, "sites": [["W", "1a", 0, 0, 0], ["W", "1b", 0.5, 0.5, 0.2673], ["Al", "1a", 0, 0, 0.5184], ["Si", "1b", 0.5, 0.5, 0.7641]], "relaxed_in": "r²SCAN", "before_relaxation": {"source": "a calculated one from the Alexandria database", "space_group": "P4mm", "cell": {"a": 3.221, "c": 5.71}, "sites": [["W", "1a", 0, 0, 0], ["W", "1b", 0.5, 0.5, 0.2692], ["Al", "1a", 0, 0, 0.5192], ["Si", "1b", 0.5, 0.5, 0.7645]]}}, "values": {"formation_energy_eV_per_atom": -0.156, "energy_above_hull_meV_per_atom": 37, "cohesive_energy_eV_per_atom": 6.2, "band_gap_eV": 0.0, "states_at_fermi_level_per_eV_per_atom": 0.27, "unenhanced_sommerfeld_coefficient_mJ_per_K2_per_mol_of_atoms": 0.64, "density_g_per_cm3": 12.06, "volume_Å3_per_atom": 14.55, "magnetic_order": "none", "formation_energy_with_spin_orbit_eV_per_atom": -0.14, "band_gap_with_spin_orbit_eV": 0.0, "states_at_fermi_level_with_spin_orbit_per_eV_per_atom": 0.28, "dimensions_of_bonding": 3, "is_polar": true, "nearest_neighbours_Å": {"W–Si": 2.63, "Al–Si": 2.66, "W–Al": 2.68}, "neighbours": {"W1": "4 Si at 2.63 Å, 8 W (4 at 2.73 and 4 at 3.20 Å) and 2 Al at 2.74 and 2.95 Å", "W2": "4 Al at 2.68 Å, 8 W (4 at 2.73 and 4 at 3.20 Å) and 2 Si at 2.82 and 2.86 Å", "Al": "4 Si at 2.66 Å and 6 W (4 at 2.68, 1 at 2.74 and 1 at 2.95 Å)", "Si": "6 W (4 at 2.63, 1 at 2.82 and 1 at 2.86 Å) and 4 Al at 2.66 Å"}, "shortest_distances_of_other_pairs_Å": {"Al–Al": 3.2, "Si–Si": 3.2}, "lowest_mixture_of_other_formulas": [{"formula": "W3Al2Si4", "space_group": "C2", "share_of_atoms": 0.45, "formation_energy_eV_per_atom": -0.273, "structure_is_by_analogy": true}, {"formula": "W3Al", "space_group": "Pm-3n", "share_of_atoms": 0.4, "formation_energy_eV_per_atom": -0.082, "structure_is_by_analogy": true}, {"formula": "WAlSi", "space_group": "P3_212", "share_of_atoms": 0.15, "formation_energy_eV_per_atom": -0.251, "structure_is_by_analogy": true}], "energy_above_that_mixture_meV_per_atom": 37}, "notes_on_the_results": {"notes": ["No lower state came from starting with parallel spins."]}, "run_times": {"relaxation_and_ground_state": ["The learned potential PET-MAD, first guess at the structure, which DFT may not use (4 atoms): 13 s on 4 vCPUs (AMD EPYC).", "Our DFT code, r²SCAN single point, 4 runs (4 atoms): from 5 s (512 k-points, light settings) to 7 s (512 k-points, spin-polarised, light settings) on 4 vCPUs (AMD EPYC), summing to 26 s.", "Our DFT code, r²SCAN relaxation (4 atoms, 640 k-points, 6 steps): 10 s on 4 vCPUs (AMD EPYC).", "Our DFT code, r²SCAN relaxation (4 atoms, 3,584 k-points, 7 steps): 13 s on 16 vCPUs (AMD EPYC).", "Our DFT code, r²SCAN single point with band energies (4 atoms, 720 k-points, bands at 300 k-points): 11 s on 4 vCPUs (AMD EPYC).", "Our DFT code, r²SCAN single point with density of states (4 atoms, 2,744 k-points): 15 s on 4 vCPUs (AMD EPYC).", "Our DFT code, r²SCAN+SOC single point with density of states (4 atoms, 2,744 k-points): 18 s on 16 vCPUs (AMD EPYC).", "Together these used 13 vCPU-minutes."]}}